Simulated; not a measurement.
{"formula": "C24H30Cl2N6Pd", "space_group": "P-1", "property": "relaxed structure and formation energy", "method": {"name": "r²SCAN+rVV10", "program": "dft", "known_error": "On molecular and organic crystals with hydrogen in our tests, none with a Hubbard U, it put 14 formation energies 0.1 eV per atom below their measured enthalpies, and made volumes 5% too small, on average. Its competing phases and elements may have used any of our builds. Put on one zero, their energies agreed within 0.13 meV per atom in nine of ten, but about one magnetic run in fifty ended in another state."}, "notes": ["The hull is built from a list of measured and predicted phases of these elements, in the same method. Most of those were relaxed by a learned potential and then loosely by DFT, which in a few left the potential's cell as it was.", "In our tests the cohesive energies of 22 transition metals missed by 0.4 eV per atom on average, and a compound carries its elements' errors in proportion.", "The formation energy leaves out zero-point energy, which matters with so much hydrogen.", "The cohesive energy is relative to free atoms, and not to free molecules.", "An organic compound can lie far above the hull and still keep, since its bonds change only over high barriers.", "The groups are judged by their atoms' distances, and leave out bonds to metals.", "A label such as N1 counts that element's sites, in the structure's order.", "The formation energy is relative to N₂ molecules, H₂ molecules, fcc Pd (ferromagnetic in r²SCAN+rVV10, unlike the real metal; the moments lower that metal by about 10 meV per Pd atom), graphite and Cl₂ molecules.", "Our list of phases has no other structure of this formula, so none was compared.", "In a crystal of molecules, the gap in r²SCAN+rVV10 was typically 35 to 45% narrower than by G₀W₀ in our tests."], "caution": "Some of these results are doubtful; see the notes after them.", "structure": {"cell": {"a": 7.148, "b": 8.291, "c": 10.645, "alpha": 81.33, "beta": 76.77, "gamma": 88.98}, "sites": [["N", "2i", 0.2251, 0.7247, 0.1105], ["N", "2i", 0.373, 0.268, 0.5253], ["N", "2i", 0.4028, 0.8568, 0.9365], ["H", "2i", 0.0411, 0.5287, 0.8674], ["H", "2i", -0.0284, 0.5397, 0.4042], ["H", "2i", 0.0086, 0.2154, 0.7545], ["H", "2i", 0.1187, 0.3332, 0.9288], ["H", "2i", 0.1625, 0.0881, 0.5959], ["H", "2i", 0.1562, 0.4443, 0.3025], ["H", "2i", 0.2276, 0.4272, 0.7685], ["H", "2i", 0.2094, 0.619, 0.3677], ["H", "2i", 0.2383, 0.9498, 0.4011], ["H", "2i", 0.3057, 0.6983, 0.7639], ["H", "2i", 0.3372, 0.2778, 0.0655], ["H", "2i", 0.3541, 0.0549, 0.8065], ["H", "2i", 0.405, 0.5681, 0.5653], ["H", "2i", 0.4056, 0.9612, 0.1742], ["H", "2i", 0.4336, 0.5481, 0.1585], ["Pd", "1a", 0, 0, 0], ["C", "2i", 0.0524, 0.6718, 0.2138], ["C", "2i", 0.0925, 0.4101, 0.8421], ["C", "2i", 0.103, 0.5623, 0.3281], ["C", "2i", 0.2242, 0.8519, 0.0147], ["C", "2i", 0.2786, 0.1351, 0.5137], ["C", "2i", 0.3223, 0.0559, 0.4049], ["C", "2i", 0.402, 0.6511, 0.0926], ["C", "2i", 0.4268, 0.7473, 0.6872], ["C", "2i", 0.4707, 0.9702, 0.8165], ["C", "2i", 0.4735, 0.1151, 0.3014], ["C", "2i", 0.4818, 0.676, 0.5748], ["C", "2i", 0.4855, 0.2655, 0.0171], ["Cl", "2i", 0.0306, 0.1093, 0.1835]], "relaxed_in": "r²SCAN+rVV10", "before_relaxation": {"source": "a measured one from the Crystallography Open Database", "space_group": "P-1", "cell": {"a": 7.206, "b": 8.54, "c": 10.654, "alpha": 80.8, "beta": 76.92, "gamma": 87.56}, "sites": [["N", "2i", 0.2306, 0.7312, 0.1119], ["N", "2i", 0.374, 0.2675, 0.5265], ["N", "2i", 0.401, 0.8554, 0.9359], ["H", "2i", 0.0036, 0.5219, 0.8473], ["H", "2i", 0.0101, 0.5867, 0.4115], ["H", "2i", 0.0113, 0.2211, 0.7613], ["H", "2i", 0.0949, 0.3649, 0.9134], ["H", "2i", 0.1766, 0.1013, 0.5814], ["H", "2i", 0.1812, 0.4994, 0.3245], ["H", "2i", 0.1869, 0.4413, 0.7663], ["H", "2i", 0.2139, 0.6698, 0.3598], ["H", "2i", 0.2523, 0.9772, 0.3981], ["H", "2i", 0.3183, 0.7092, 0.7509], ["H", "2i", 0.3563, 0.2864, 0.0551], ["H", "2i", 0.3611, 0.042, 0.802], ["H", "2i", 0.4116, 0.5922, 0.5661], ["H", "2i", 0.4251, 0.9733, 0.1776], ["H", "2i", 0.4455, 0.5681, 0.1476], ["Pd", "1a", 0, 0, 0], ["C", "2i", 0.0619, 0.6808, 0.2173], ["C", "2i", 0.0675, 0.4209, 0.8318], ["C", "2i", 0.122, 0.6023, 0.3388], ["C", "2i", 0.2254, 0.8536, 0.0153], ["C", "2i", 0.28, 0.1411, 0.5126], ["C", "2i", 0.325, 0.0651, 0.4035], ["C", "2i", 0.4075, 0.6571, 0.0932], ["C", "2i", 0.4236, 0.7504, 0.6843], ["C", "2i", 0.4651, 0.9658, 0.8149], ["C", "2i", 0.4771, 0.1189, 0.3024], ["C", "2i", 0.4804, 0.6818, 0.5729], ["C", "2i", 0.4852, 0.2642, 0.017], ["Cl", "2i", 0.034, 0.1077, 0.1793]]}}, "values": {"formation_energy_eV_per_atom": -0.09, "energy_above_hull_meV_per_atom": 188, "cohesive_energy_eV_per_atom": 4.71, "band_gap_eV": 3.31, "gap_is_direct": false, "least_direct_gap_eV": 3.33, "density_g_per_cm3": 1.59, "volume_Å3_per_atom": 9.64, "magnetic_order": "none", "covalent_groups_of_non_metals_per_formula_unit": {"C12H15N3": 2}, "dimensions_of_bonding": 0, "is_polar": false, "nearest_neighbours_Å": {"H–C": 1.08, "N–C": 1.34, "C–C": 1.35, "Pd–C": 2.02, "Pd–Cl": 2.33}, "neighbours": {"N1 and N3": "3 C at 1.35 to 1.48 Å", "N2": "2 C at 1.34 Å (117° apart)", "H1, H2, H3, H4, H5, H6, H7, H8, H9, H10, H11, H12, H13, H14 and H15": "1 C at 1.08 to 1.09 Å", "Pd": "2 C at 2.02 Å (180° apart) and 2 Cl at 2.33 Å [PdC₂Cl₂ square]", "C1": "1 H at 1.09 Å, 1 N at 1.48 Å and 2 C at 1.51 and 1.52 Å", "C2 and C3": "3 H at 1.09 Å and 1 C at 1.51 to 1.52 Å", "C4": "2 N at 1.35 Å (105° apart) and 1 Pd at 2.02 Å", "C5, C7, C11 and C12": "1 H at 1.08 to 1.09 Å, 1 N at 1.34 to 1.38 Å and 1 C at 1.35 to 1.39 Å (N–C–C 107 to 124°)", "C6 and C8": "1 H at 1.08 Å and 2 C at 1.39 Å (C–C–C 119°)", "C9": "2 H at 1.09 Å (109° apart), 1 N at 1.46 Å and 1 C at 1.50 Å (N–C–C 112°)", "C10": "3 C (2 at 1.39 and 1 at 1.50 Å)", "Cl": "1 Pd at 2.33 Å"}, "lowest_mixture_of_other_formulas": [{"formula": "C", "share_of_atoms": 0.341}, {"formula": "NH3", "space_group": "P2_13", "share_of_atoms": 0.254, "formation_energy_eV_per_atom": -0.365, "structure_is_from": "the Materials Project"}, {"formula": "CH4", "space_group": "I-43m", "share_of_atoms": 0.198, "formation_energy_eV_per_atom": -0.258, "structure_is_from": "the Materials Project"}, {"formula": "NH4Cl", "space_group": "P-43m", "share_of_atoms": 0.191, "formation_energy_eV_per_atom": -0.706, "structure_is_from": "the Materials Project"}, {"formula": "Pd", "share_of_atoms": 0.016}], "energy_above_that_mixture_meV_per_atom": 188}, "measured": ["Measured at 100 K: a = 7.206 Å, b = 8.540 Å, c = 10.654 Å, α = 80.80°, β = 76.92° and γ = 87.56° (Liu et al., Dalton transactions, 2012; COD 7019502). The relaxed volume is 3.7% smaller. In the measured cell, the relaxed fractional coordinates put the farthest atom 0.61 Å from its measured place."], "notes_on_the_results": {"notes": ["DFT reaches this structure both by itself and after a learned potential has taken the relaxation's first steps. No distortion of lower symmetry was looked for, except any that an order of spins or orbitals brings, so the crystal may be unstable against one.", "The crystal's relaxation moved far from the starting structure.", "The strongest bonds, judged by their lengths, form separate PdC₂₄N₆H₃₀Cl₂ groups, and the shortest contact between those is H–H at 2.15 Å. Between atoms other than H it is N–N at 3.37 Å.", "No moments survive from a start with parallel spins.", "The band gap is indirect, from the zone-boundary point k = (0, 0.5, 0) to the zone-boundary point k = (0.5, 0, 0.5). The least direct gap lies at the zone-boundary point k = (0.5, −0.5, 0). Here k is in the reciprocal axes of the conventional cell."]}, "run_times": {"relaxation_and_ground_state": ["The learned potential PET-MAD, first guess at the structure, which DFT may not use (63 atoms): 38 s on 4 vCPUs (AMD EPYC).", "r²SCAN+rVV10 single point, 2 runs (63 atoms, 18 k-points, spin-polarised): 21 to 24 s each on 16 vCPUs (Intel Xeon).", "r²SCAN+rVV10 relaxation, 4 runs (63 atoms): from 7 s (18 k-points, 2 steps) to 37 s (18 k-points, 14 steps) on 16 vCPUs (AMD EPYC), summing to 90 s.", "r²SCAN+rVV10 single point with band energies, 2 runs (63 atoms, 18 k-points): 11 s (bands at 36 k-points) and 15 s (bands at 82 k-points) on 16 vCPUs (AMD EPYC).", "Together these used 45 vCPU-minutes."]}}